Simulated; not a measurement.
{"formula": "HgCdTe2", "space_group": "I-42d", "property": "phonon spectrum", "method": {"name": "harmonic phonons by finite displacements in r²SCAN+rVV10", "program": "The DFT code for the forces and phonopy 4.13 for the interpolation, with our own scripts for the force constants and sums", "known_error": "In our tests of r²SCAN on insulators without moments, the highest optical frequency at Γ, without any longitudinal shift, was typically 1.3% from the measured one (91 crystals) and the entropy at 298 K 1.2% (62), with nine in ten within about 6 and 4%, but one soft polar mode was 30% too low."}, "notes": ["The force constants are from frozen waves at 4 distinct wavevectors, on a superlattice that is at least 13 Å across.", "The LO–TO splitting is from Born charges and ε∞ found by perturbation theory with r²SCAN.", "The optical frequencies at Γ are without the shift of the longitudinal modes.", "The sums over the modes are given whether or not the crystal survives to each temperature, and leave out anharmonicity and thermal expansion.", "An instability between the calculated wavevectors could be missed, as could a weak one to a uniform strain.", "The Debye temperature is that of a Debye spectrum with the same mean frequency, and can lie far from the usual one, which rests on the sound waves.", "The dispersion's lines are in the reciprocal axes of the conventional cell, and run from Γ up to the wave that doubles the primitive cell. A point with * is interpolated, which is least sure for the lowest branches, and can make a real mode imaginary. At ζ = 0 the longitudinal modes have their shift for that direction.", "Wavevectors q are in the reciprocal axes of the conventional cell.", "The values leave out spin–orbit coupling.", "The remaining notes are on the crystal's structure and ground state.", "The ground state's two gaps alone don't show whether spin–orbit coupling has inverted the bands.", "With spin–orbit coupling a gap in r²SCAN+rVV10 is usually too narrow, unless the bands are inverted, so it needn't be nearer the real one than the gap without."], "caution": "The crystal's structure or ground state is in some doubt; see the notes after the results.", "values": {"has_imaginary_modes": false, "highest_frequency_cm-1": 160, "optical_frequencies_at_gamma_cm-1": [19, 19, 29, 30, 39, 39, 96, 96, 108, 122, 122, 122, 124, 124, 130, 140, 140, 149, 149, 152, 153], "highest_longitudinal_frequency_at_gamma_cm-1": 160, "frequencies_at_zone_boundary_cm-1": {"q = (0, 0, 1)": [16, 16, 21, 21, 26, 26, 31, 31, 69, 69, 104, 104, 126, 126, 130, 130, 134, 134, 139, 139, 148, 148, 153, 153], "q = (1/2, 1/2, 0)": [19, 19, 21, 21, 27, 27, 38, 38, 81, 81, 94, 94, 124, 124, 125, 125, 136, 136, 142, 142, 145, 145, 152, 152], "q = (1/2, 0, 1/2)": [22, 22, 26, 30, 32, 34, 39, 40, 69, 76, 94, 95, 122, 124, 128, 129, 130, 132, 143, 144, 150, 152, 153, 153]}, "dispersion_cm-1": {"(ζ, 0, 0)": {"ζ = 0": [0, 0, 0, 19, 19, 29, 30, 39, 40, 96, 98, 108, 122, 122, 122, 124, 130, 134, 140, 146, 149, 152, 153, 156], "ζ = 1/4*": [16, 20, 21, 26, 28, 29, 33, 38, 41, 93, 94, 105, 122, 124, 125, 125, 128, 133, 142, 146, 150, 151, 154, 155], "ζ = 1/2*": [20, 25, 26, 27, 32, 33, 41, 41, 65, 83, 85, 101, 122, 123, 128, 130, 130, 131, 143, 143, 150, 152, 152, 153], "ζ = 3/4*": [18, 20, 26, 27, 28, 33, 33, 37, 72, 72, 94, 103, 125, 125, 128, 130, 132, 133, 141, 145, 148, 151, 151, 152], "ζ = 1": [16, 16, 21, 21, 26, 26, 31, 31, 69, 69, 104, 104, 126, 126, 130, 130, 134, 134, 139, 139, 148, 148, 153, 153]}, "(ζ, ζ, 0)": {"ζ = 0": [0, 0, 0, 19, 19, 29, 30, 39, 40, 96, 98, 108, 122, 122, 122, 124, 130, 134, 140, 146, 149, 152, 153, 156], "ζ = 1/8*": [10, 16, 21, 22, 26, 29, 29, 39, 39, 95, 96, 107, 122, 122, 124, 126, 128, 134, 142, 146, 149, 151, 152, 156], "ζ = 1/4*": [18, 22, 23, 25, 28, 32, 35, 39, 50, 91, 93, 103, 124, 124, 125, 126, 128, 133, 142, 145, 149, 149, 153, 155], "ζ = 3/8*": [19, 21, 23, 24, 25, 30, 36, 39, 67, 89, 92, 97, 124, 124, 126, 127, 132, 134, 141, 144, 147, 149, 150, 153], "ζ = 1/2": [19, 19, 21, 21, 27, 27, 38, 38, 81, 81, 94, 94, 124, 124, 125, 125, 136, 136, 142, 142, 145, 145, 152, 152]}, "(0, 0, ζ)": {"ζ = 0": [0, 0, 0, 19, 19, 30, 31, 39, 39, 96, 96, 108, 122, 122, 124, 124, 130, 138, 140, 140, 149, 149, 152, 160], "ζ = 1/4*": [10, 10, 18, 19, 19, 29, 30, 37, 37, 98, 98, 104, 123, 123, 125, 125, 132, 138, 140, 140, 149, 149, 151, 159], "ζ = 1/2*": [17, 17, 20, 20, 26, 26, 34, 34, 37, 95, 100, 100, 125, 125, 126, 126, 135, 137, 139, 139, 149, 149, 151, 158], "ζ = 3/4*": [17, 17, 22, 23, 24, 24, 32, 32, 54, 83, 103, 103, 126, 126, 128, 128, 135, 135, 139, 139, 148, 148, 151, 156], "ζ = 1": [16, 16, 21, 21, 26, 26, 31, 31, 69, 69, 104, 104, 126, 126, 130, 130, 134, 134, 139, 139, 148, 148, 153, 153]}}, "density_of_states": {"bin_width_cm-1": 10, "percent_of_modes": [0, 4, 17, 12, 1, 1, 1, 2, 4, 7, 1, 0, 18, 8, 14, 11]}, "mean_frequency_cm-1": 92, "mean_frequency_by_element_cm-1": {"Hg": 58, "Cd": 94, "Te": 109}, "debye_temperature_of_the_mean_frequency_K": 177, "widest_gap_cm-1": 14, "branch_groups": [{"branches": 12, "range_cm-1": [0, 108], "kinetic_energy_percent": {"Hg": 41, "Te": 31, "Cd": 28}}, {"branches": 12, "range_cm-1": [122, 160], "kinetic_energy_percent": {"Te": 69, "Cd": 22}}], "zero_point_energy_meV_per_atom": 17.2, "vibrational_free_energy_meV_per_atom": {"50 K": 14, "100 K": 4, "200 K": -32, "298 K": -79, "600 K": -269, "1000 K": -581}, "vibrational_entropy_J_per_K_mol_atoms": {"50 K": 13.3, "100 K": 25.7, "200 K": 41.4, "298 K": 51.1, "600 K": 68.3, "1000 K": 81.0}, "isochoric_heat_capacity_J_per_K_mol_atoms": {"50 K": 14.3, "100 K": 20.9, "200 K": 23.8, "298 K": 24.4, "600 K": 24.8, "1000 K": 24.9}, "isochoric_specific_heat_at_298_K_J_per_g_K": 0.172, "mean_on_site_force_constant_N_per_m": {"Hg": 62, "Cd": 75, "Te": 104}, "rms_displacement_along_one_axis_at_298_K_Å": {"Hg": 0.199, "Cd": 0.167, "Te": 0.146}, "rms_displacement_along_one_axis_at_0_K_Å": {"Hg": 0.049, "Cd": 0.05, "Te": 0.043}, "rms_displacement_by_axis_at_298_K_Å": {"Hg": {"c": 0.193, "perpendicular to c": 0.202}, "Cd": {"c": 0.168, "perpendicular to c": 0.166}, "Te": {"c": 0.146, "perpendicular to c": 0.146}}}, "structure": {"cell": {"a": 6.517, "c": 13.057}, "sites": [["Hg", "4a", 0, 0, 0], ["Cd", "4b", 0, 0, 0.5], ["Te", "8d", 0.251, 0.25, 0.125]], "relaxed_in": "r²SCAN+rVV10", "starting_structure": "a calculated one from the Open Quantum Materials Database"}, "ground_state": {"method": "r²SCAN+rVV10", "program": "dft", "energy_above_hull_meV_per_atom": 5, "magnetic_order": "none"}, "notes_on_the_results": {"notes": ["The zone's boundary is listed only where a wave doubles the cell. The softest mode there has 75% of its kinetic energy on Hg and 23% on Te, and moves the atoms mostly perpendicular to c. Hg moves furthest.", "The remaining notes are on the crystal's structure and ground state.", "In r²SCAN+rVV10, a gap as narrow as this crystal's is often half the real one, or less."]}, "run_times": {"this_property": ["r²SCAN+rVV10 single point (8 atoms, 256 k-points): 33 s on 4 vCPUs (AMD EPYC).", "r²SCAN+rVV10 single point, 31 runs: from 21 s (8 atoms, 256 k-points) to 74 s (16 atoms, 128 k-points) on 16 vCPUs, summing to 25 min.", "r²SCAN DFPT permittivity and Born charges with their ground state (8 atoms, 147 k-points, further k-points of its own for the field's response): 61 s on 16 vCPUs (AMD EPYC).", "phonopy, phonon spectrum and thermal properties from given force constants (8 atoms): 2 s on 4 vCPUs (Intel Xeon).", "phonopy, phonon density of states from given force constants (8 atoms): 1 s on 4 vCPUs (Intel Xeon).", "phonopy, phonon dispersion from given force constants (8 atoms): 1 s on 4 vCPUs (Intel Xeon).", "Together these used 7.1 vCPU-hours."]}}